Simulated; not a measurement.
{"formula": "Sr2MgP2", "space_group": "Ibam", "property": "spin–orbit splittings at the band edges", "method": {"name": "r²SCAN with spin–orbit coupling", "program": "dft", "known_error": "In our tests on 11 semiconductors with no atom heavier than tellurium, r²SCAN's split-off energies were typically 5% under the measured ones (in Carrier and Wei, arXiv:cond-mat/0403409), while its gaps are usually too narrow, and its spin splittings have had only one test against measurement (Sakano et al., arXiv:1205.3005)."}, "notes": ["The bands, and so the gap, were made self-consistent with spin–orbit coupling, with no atom moved.", "The crystal has an inversion, which with time reversal keeps every level twofold, so no band's spins are split.", "Coordinates of k are in the reciprocal axes of the conventional cell.", "The remaining notes are on the crystal's structure and ground state.", "The gap in r²SCAN+rVV10 is typically 20 to 30% too narrow, by our tests."], "structure": {"cell": {"a": 6.847, "b": 12.325, "c": 6.242}, "sites": [["Sr", "8j", 0.1688, 0.3562, 0], ["Mg", "4a", 0, 0, 0.25], ["P", "8j", 0.2223, 0.1111, 0]], "relaxed_in": "r²SCAN+rVV10", "starting_structure": "a calculated one from the Alexandria database"}, "values": {"r²SCAN_gap_without_the_coupling_eV": 1.6, "r²SCAN_gap_with_the_coupling_eV": 1.6, "valence_top_at": "zone-boundary point k = (0, 1, 0)", "conduction_bottom_at": "zone-boundary point k = (0, 1, 0)", "valence_spin_splitting_meV": 0, "valence_spin_splitting_coefficient_α_eV_Å": 0, "conduction_spin_splitting_meV": 0, "conduction_spin_splitting_coefficient_α_eV_Å": 0}, "ground_state": {"method": "r²SCAN+rVV10", "program": "dft", "energy_above_hull_meV_per_atom": 25, "magnetic_order": "none"}, "notes_on_the_results": {"notes": ["Without the coupling, neither edge is a threefold level that lies clear of the other bands, so no split-off energy is given.", "The remaining notes are on the crystal's structure and ground state.", "The crystal lies 25 meV per atom above another structure of this formula, one from OQMD in space group Cmc2_1."]}, "run_times": {"this_property": ["r²SCAN single point, 2 runs (10 atoms): 7 s (32 k-points) and 10 s (147 k-points) on 4 vCPUs (AMD EPYC).", "r²SCAN single point with band energies, 2 runs (10 atoms, 32 k-points): 10 s (bands at 10 k-points) and 15 s (bands at 66 k-points) on 4 vCPUs (AMD EPYC).", "r²SCAN+SOC single point with band energies (10 atoms, 32 k-points, with a search for the band edges over many further k-points): 12 s on 16 vCPUs (AMD EPYC).", "Together these used 6.0 vCPU-minutes."]}}